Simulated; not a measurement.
{"formula": "PtCu15Au4", "space_group": "P4/mmm", "property": "plasma frequency and Fermi velocity", "method": {"name": "r²SCAN", "program": "The DFT code and BoltzTraP2 26.3.1", "known_error": "In our tests on 28 metals, its plasma frequencies missed the measured ones by 13% in the median and were mostly too high, most of all in the magnets Fe and FeSn, at 1.7 and 2.6 times the measured."}, "notes": ["BoltzTraP2 interpolated the bands from 3672 irreducible k-points. The sums over the Fermi surface are at 300 K, without spin–orbit coupling. The plasma frequency is Drude's, unscreened. All electrons are taken to have one mean free path λ, which isn't calculated. Correlations that make electrons heavier are left out."], "values": {"plasma_frequency_eV": 6.37, "rms_fermi_velocity_1e5_m_per_s": 9.32, "resistivity_times_mean_free_path_1e-16_ohm_m2": 11.9, "lowest_plasma_frequency_eV": 6.09, "highest_plasma_frequency_eV": 6.51, "resistivity_times_mean_free_path_along_best_axis_1e-16_ohm_m2": 11.4, "resistivity_times_mean_free_path_along_worst_axis_1e-16_ohm_m2": 13.1}, "structure": {"cell": {"a": 3.729, "c": 18.551}, "sites": [["Pt", "1a", 0, 0, 0], ["Cu", "1c", 0.5, 0.5, 0], ["Cu", "2e", 0, 0.5, 0.5], ["Cu", "2h", 0.5, 0.5, 0.1977], ["Cu", "2h", 0.5, 0.5, 0.3992], ["Cu", "4i", 0, 0.5, 0.0971], ["Cu", "4i", 0, 0.5, 0.2985], ["Au", "2g", 0, 0, 0.1979], ["Au", "2g", 0, 0, 0.3993]], "relaxed_in": "r²SCAN", "starting_structure": "a calculated one from the Alexandria database"}, "ground_state": {"method": "r²SCAN", "program": "dft", "energy_above_hull_meV_per_atom": 1, "magnetic_order": "none"}, "notes_on_the_results": {"notes": ["The plasma frequency is 6.51 eV in the ab plane and 6.09 along c, with a root mean square of 6.37. On their own k-mesh, these sums have 0.23 states per eV and atom at the Fermi level.", "The resistivity times λ is 11.4 × 10⁻¹⁶ Ω m² in the ab plane and 13.1 along c, with a harmonic mean of 11.9."]}, "run_times": {"this_property": ["r²SCAN single point with band energies, 23 runs (20 atoms, 256 k-points): from 27 s (bands at 342 k-points) to 2.0 min (bands at 408 k-points) on 16 vCPUs, summing to 24 min.", "BoltzTraP2, band interpolation and Boltzmann transport, 5 runs (20 atoms, 14 bands): from 10 s (45 irreducible k-points) to 24 s (1,368 irreducible k-points) on 4 vCPUs (AMD EPYC), summing to 81 s.", "BoltzTraP2, band interpolation and Boltzmann transport (20 atoms, 14 bands, 3,672 irreducible k-points): 76 s on 32 vCPUs (Intel Xeon).", "Together these used 7.0 vCPU-hours."]}}